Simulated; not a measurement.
{"material": "amorphous Al₄₂Ti₃₀Zr₁₆La₁₂ oxide", "family": "amorphous high-κ oxides", "design": {"base": "Al", "second": "Ti", "second_percent": 30, "third": "Zr", "third_percent": 16, "fourth": "La", "fourth_percent": 12, "nitrogen": 0}, "nominal_atomic_percent": {"Al": 15.38, "La": 4.4, "O": 63.37, "Ti": 10.99, "Zr": 5.86}, "method": "One cell of this glass, which learned potentials quenched from the melt and DFT then relaxed. One cell's values scatter about the glass's. Springs kept the hot anions from pairing. So fast a quench leaves more disorder than a real glass has, and the composition may really crystallise or unmix. VASP then calculated the cells in r²SCAN+rVV10 at one k-point, without spin. A cell counts as relaxed if no force is over 0.15 eV/Å. A learned potential proposes how the ions follow a strain or a field, and directions in which it slides are pinned. That can leave one cell's modulus a fifth too high. The moduli are Voigt's averages, an upper bound. Neighbours are counted within 1.32 times the cation's usual distance to its three nearest anions, and their means are over the cations. The mean bond length averages each kind of bond's median. The formation energy is from the elements' crystals and molecules, whose runs had their own cutoff and k-meshes, with no correction. The electrons' responses are plain r²SCAN's. The spectrum is of independent electrons on a finer mesh, with the empty bands raised by HSE06's shift. Tauc's line is fitted where α is 30,000 to 200,000 per cm, and no gap is given where it ends well below the cells' lowest transitions. The index is at 633 nm, from ε∞ in a finite field, with that spectrum's dispersion.", "check_against_measurements": {"summary": "Against measurements on dense films and bulk glasses of oxides and oxynitrides, this method's mean error, and its root-mean-square error in a change, were: density 1% low and 5% (45 cases); Young's modulus 18% low and 21% (29 cases); index 1% high and 3% (34 cases); dielectric constant κ 3% low and 37% (76 cases); Tauc gap 13% low and 23% (31 cases, and 1 with no value). Over amorphous materials of all sorts, they were 1% high and 2% for 50 bond lengths, and 1% high and 13% for 53 coordination numbers. No formation energy or thermal conductivity was compared.", "properties": {"density": {"bar": "met", "least_change_taken_as_resolved": "12%"}, "Young's modulus": {"bar": "missed, with an error in a change of 21% (23% among films), against a bar of 11% and 64% for predicting no change", "least_change_taken_as_resolved": "26%"}, "refractive index": {"bar": "missed, with an error in a change of 4.1% among films, against a bar of 3.5% and 19% for predicting no change", "least_change_taken_as_resolved": "7%"}, "dielectric constant κ": {"bar": "missed, with an error in a change of 37% (45% among films), against a bar of 15% and 90% for predicting no change", "least_change_taken_as_resolved": "57%"}, "Tauc gap": {"bar": "missed, with an error in a change of 23%, against a bar of 9% and 39% for predicting no change", "least_change_taken_as_resolved": "26%"}, "mean bond length": {"bar": "missed, with an error in a change of 2.7% among films, against a bar of 2% and 22% for predicting no change", "least_change_taken_as_resolved": "4%"}, "mean coordination number": {"bar": "missed, with an error in a change of 13% (15% among films), against a bar of 10% and 69% for predicting no change", "least_change_taken_as_resolved": "17%"}}}, "atoms_in_the_cell": {"Al": 15, "La": 5, "O": 64, "Ti": 11, "Zr": 6}, "density_g_per_cm3": 4.434, "youngs_modulus_gpa": 125.673, "mean_coordination": 5.892, "mean_bond_length_angstrom": 2.075, "formation_energy_ev_per_atom": -3.413, "static_dielectric_constant": 19.251, "refractive_index": 2.034, "tauc_gap_ev": 4.494, "bulk_modulus_gpa": 110.312, "shear_modulus_gpa": 47.962, "electronic_dielectric_constant": 3.993, "hse06_gap_between_levels_at_gamma_ev": 4.305, "failures": [], "structure_from_the_learned_potential": {"cubic_cell_side_angstrom": 10.607, "positions_angstrom": {"Al": [[5.203, 3.046, 2.315], [5.249, 6.339, 5.805], [1.619, 6.905, 2.278], [3.731, 8.478, 7.456], [3.031, 1.294, 1.132], [0.363, 2.324, 5.157], [2.274, 6.963, 5.567], [8.37, 4.243, 0.822], [5.85, 5.612, 1.741], [2.453, 0.805, 6.447], [8.093, 6.925, 5.56], [10.21, 5.29, 5.764], [2.695, 7.78, 10.324], [0.186, 6.025, 0.06], [8.007, 4.953, 3.717]], "La": [[7.199, 3.417, 6.841], [2.904, 4.134, 7.404], [8.687, 8.048, 2.287], [5.608, 9.938, 9.654], [3.192, 9.385, 3.495]], "O": [[8.179, 5.932, 0.294], [10.26, 4.31, 0.131], [8.013, 0.3, 2.528], [10.558, 9.813, 7.675], [0.93, 0.609, 5.59], [1.838, 0.49, 2.295], [1.979, 2.876, 0.984], [3.931, 7.859, 5.757], [0.804, 3.884, 8.398], [2.163, 2.793, 5.61], [9.903, 3.581, 5.823], [5.281, 9.574, 7.392], [6.906, 5.41, 5.376], [2.309, 6.983, 7.465], [2.571, 9.845, 7.467], [9.167, 4.312, 2.394], [6.038, 1.714, 3.134], [2.866, 0.369, 10.231], [6.738, 1.12, 5.446], [1.438, 8.756, 9.547], [10.415, 1.127, 9.501], [4.436, 2.581, 0.77], [8.825, 4.498, 8.317], [1.776, 5.093, 2.274], [2.208, 7.306, 3.835], [0.093, 9.306, 3.497], [1.969, 6.079, 10.362], [0.029, 6.953, 1.54], [6.522, 7.602, 6.101], [3.802, 0.432, 5.346], [7.041, 6.221, 2.825], [10.017, 6.874, 9.343], [4.844, 5.78, 7.44], [7.689, 3.293, 4.25], [9.236, 6.005, 4.432], [9.359, 6.614, 6.862], [4.925, 2.993, 6.107], [8.326, 10.103, 6.628], [2.174, 1.605, 7.987], [8.396, 8.537, 4.679], [4.323, 0.056, 1.742], [4.41, 4.715, 2.425], [6.813, 7.139, 8.848], [6.508, 1.081, 0.529], [10.025, 1.891, 1.626], [0.812, 3.088, 3.582], [6.65, 9.055, 1.158], [9.645, 1.106, 4.295], [4.09, 7.972, 9.211], [8.923, 2.014, 7.686], [1.337, 5.403, 5.526], [0.78, 8.167, 5.84], [6.591, 3.964, 1.432], [4.867, 6.167, 0.415], [2.734, 8.018, 1.447], [4.051, 4.275, 9.447], [8.202, 2.787, 10.364], [9.927, 9.954, 1.105], [8.035, 10.279, 9.449], [5.903, 1.881, 8.689], [5.705, 9.622, 3.86], [3.839, 2.589, 3.492], [6.562, 4.57, 9.262], [3.85, 5.401, 5.11]], "Ti": [[7.834, 1.56, 3.995], [0.293, 3.472, 1.918], [9.111, 0.286, 8.144], [4.909, 1.774, 4.865], [5.348, 5.986, 9.162], [6.056, 2.801, 10.111], [1.614, 0.166, 8.996], [6.084, 10.428, 2.197], [0.065, 0.239, 2.512], [8.277, 6.086, 9.071], [9.983, 3.151, 8.968]], "Zr": [[2.668, 4.21, 4.046], [0.553, 7.859, 7.917], [8.582, 0.824, 0.489], [3.192, 4.52, 0.608], [10.109, 9.657, 5.423], [6.497, 9.549, 5.798]]}}, "structure_relaxed_by_dft": {"cubic_cell_side_angstrom": 10.619, "positions_angstrom": {"Al": [[5.214, 3.06, 2.291], [5.243, 6.333, 5.792], [1.618, 6.925, 2.258], [3.773, 8.492, 7.445], [3.07, 1.347, 1.184], [0.322, 2.319, 5.153], [2.332, 6.893, 5.538], [8.368, 4.301, 0.766], [5.803, 5.624, 1.803], [2.432, 0.818, 6.425], [8.042, 6.891, 5.523], [10.189, 5.258, 5.772], [2.723, 7.79, 10.374], [10.576, 6.079, 0.108], [8.012, 4.954, 3.656]], "La": [[7.112, 3.419, 6.848], [2.858, 4.152, 7.36], [8.703, 8.102, 2.325], [5.66, 9.885, 9.671], [3.209, 9.377, 3.493]], "O": [[8.551, 5.961, 0.138], [10.362, 4.251, 0.114], [8.036, 0.266, 2.548], [10.573, 9.849, 7.71], [0.867, 0.611, 5.646], [1.876, 0.515, 2.339], [2.021, 2.898, 1.051], [3.985, 7.872, 5.734], [0.715, 3.899, 8.301], [2.154, 2.724, 5.575], [9.882, 3.553, 5.872], [5.298, 9.576, 7.4], [6.838, 5.424, 5.238], [2.427, 6.979, 7.44], [2.547, 9.823, 7.45], [9.181, 4.353, 2.339], [6.077, 1.747, 3.112], [2.874, 0.471, 10.269], [6.73, 1.123, 5.452], [1.542, 8.861, 9.595], [10.445, 1.175, 9.504], [4.484, 2.649, 0.705], [8.691, 4.488, 8.422], [1.773, 5.114, 2.318], [2.174, 7.34, 3.837], [0.11, 9.34, 3.54], [1.847, 6.182, 10.525], [10.614, 7.015, 1.606], [6.527, 7.587, 6.156], [3.773, 0.411, 5.333], [7.092, 6.271, 2.748], [10.173, 6.957, 9.236], [5.018, 5.621, 7.397], [7.75, 3.299, 4.251], [9.226, 5.983, 4.443], [9.212, 6.5, 6.885], [4.892, 2.996, 5.995], [8.338, 10.128, 6.639], [2.245, 1.612, 7.983], [8.385, 8.522, 4.715], [4.351, 0.097, 1.746], [4.411, 4.708, 2.512], [6.833, 7.035, 8.918], [6.559, 1.018, 0.574], [10.064, 1.886, 1.657], [0.777, 3.147, 3.606], [6.65, 9.037, 1.174], [9.66, 1.136, 4.269], [4.105, 7.959, 9.219], [8.842, 2.026, 7.753], [1.302, 5.383, 5.543], [0.742, 8.126, 5.876], [6.627, 4.02, 1.477], [4.845, 6.14, 0.457], [2.778, 8.056, 1.48], [3.74, 4.579, 9.404], [8.227, 2.769, 10.434], [9.994, 9.978, 1.121], [8.082, 10.281, 9.488], [5.921, 1.776, 8.711], [5.722, 9.656, 3.878], [3.817, 2.511, 3.406], [6.358, 4.388, 9.404], [3.742, 5.451, 5.157]], "Ti": [[7.847, 1.567, 4.007], [0.287, 3.49, 1.904], [9.114, 0.294, 8.155], [4.903, 1.721, 4.81], [5.319, 5.876, 9.182], [6.159, 2.652, 10.172], [1.654, 0.221, 9.03], [6.108, 10.428, 2.197], [0.111, 0.248, 2.54], [8.453, 6.228, 8.828], [9.974, 3.146, 8.982]], "Zr": [[2.663, 4.148, 4.034], [0.748, 7.967, 7.947], [8.648, 0.804, 0.517], [3.131, 4.609, 0.632], [10.12, 9.639, 5.463], [6.519, 9.538, 5.803]]}}, "run_times": ["melt and quench on the learned potential PET-MAD-S 1.6 (with VASP's single points, to correct its pressure), 6 runs (101 atoms): 3,933 to 9,140 s each on 4 vCPUs (AMD EPYC, Intel Xeon).", "r²SCAN+rVV10 relaxation in VASP, 6 runs (101 atoms): 418 to 1,903 s each on 16 vCPUs (AMD EPYC).", "r²SCAN response to a field in VASP, 4 runs (101 atoms): 1,304 to 2,417 s each on 16 vCPUs (AMD EPYC, Intel Xeon).", "r²SCAN+rVV10 force constants in VASP, 4 runs (101 atoms): 579 to 918 s each on 16 vCPUs (AMD EPYC, Intel Xeon).", "r²SCAN+rVV10 elastic constants in VASP, 6 runs (101 atoms): 1,192 to 2,302 s each on 16 vCPUs (AMD EPYC, Intel Xeon).", "HSE06 levels in VASP, 4 runs (101 atoms): 218 to 515 s each on 16 vCPUs (AMD EPYC, Intel Xeon).", "r²SCAN optical spectrum in VASP, 4 runs (101 atoms): 764 to 1,178 s each on 16 vCPUs (AMD EPYC, Intel Xeon)."]}